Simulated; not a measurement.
{"material": "A free film of rutile (P4₂/mnm) TiO2 with (101) faces, 6 layers of cations thick, in a 2×1 cell, at its crystal's own lattice, with 2 × (HCl taken up) on each face of the cell", "series": ["A free film of rutile (P4₂/mnm) TiO2 with (101) faces, 6 layers of cations thick, in a 2×1 cell, at its crystal's own lattice, with both faces ended alike. What changes is the ending.", "A free film of a compound in the phase rutile (P4₂/mnm) with (101) faces, 6 layers of cations thick, in a 2×1 cell, at its crystal's own lattice, with 2 × (HCl taken up) on each face of the cell. What changes is the compound."], "method": "Plane-wave PAW DFT in VASP 6.6.1, with static nuclei and a 600 eV cutoff, on a neutral periodic film of Ti24O48Cl4H4 with 14 Å of vacuum and a dipole correction. It was cut from the crystal's r²SCAN+rVV10 structure (indexed on a cell of 4.584, 4.584 and 2.951 Å at 90.0°, 90.0° and 90.0°), with a face of 9.168 × 5.451 Å at 90.0°. Energies are on a 1×2 k-mesh that is shifted off Γ. Levels are on a 2×2 one with Γ, which can miss a band's edge, and so are HSE06's energies, as differences from r²SCAN+rVV10's. One-shot HSE06 is HSE06's energy and levels on r²SCAN+rVV10's orbitals, without self-consistency. There is no vibrational energy, substrate or electrode. The learned potential PET-MAD, with an electrostatic term of ours, relaxed 713 arrangements of a face on 2 cuts of the crystal, with the inside held, and then 64 whole films. It also relaxed 4 starts made from the forms that like films take at another thickness or strain, in a smaller cell or in a like compound. With steps from PET-MAD, r²SCAN+rVV10 relaxed 5 structures, and this is the lowest that keeps the phase. The others ended +0.17, +0.21, +0.24 and +0.25 eV from it. No larger cell was searched, and no other phase unless this film or a like one fell into it. Its cations were cut only as they can be in the face's smallest cell. Every atom was free, with no symmetry. The other functionals' values are single points on that structure and on its crystal's. By our own marks, a film keeps its phase if at most a twentieth of its middle layers' bonds break, as few are new, and as vectors they lie within 0.35 Å of the crystal's on average. A bond that moves by over 1.2 Å counts as broken.", "known_errors": ["We have no measured energy for this sort of ending.", "The crystals' ionisation energies in HSE06, one-shot or self-consistent, against 9 from photoemission on oxides and GaN: 7% off on average (our mark is 10%), and 3 are too large in size; the changes between them are 71% off (mark 50%), and 24 of 27 go the right way. This missed our marks.", "A search with twice the effort, from another seed, found a lower form, by over 0.02 J/m², in 3 of 34 films with an ending or moved ions that keep their phase. The largest gain was 0.09 J/m², or 8% of their mean surface energy.", "The records give the forms so found, but a film with no such start may have missed as much.", "With hydrogen on the faces, the levels depend on which of several nearly tied arrangements is lowest. In 33 of our first 94 watered films with several forms, those within 0.1 eV of each other differed by over 0.5 eV in the vacuum's step, and by up to 1.9 eV, or 30% of an ionisation energy.", "In PBEsol, Quantum ESPRESSO's energies for each area differ from VASP's by 1.1% on average, in 82 of our bare films.", "On average over the 83 of our bare TiO2 films that had both, one-shot HSE06 differs from self-consistent HSE06 by 1.2% in the energy for each area, -0.04 eV (-0.4%) in the ionisation energy and +0.40 eV (+10.1%) in the gap.", "All these functionals put the anatase, brookite and α-PbO₂-type crystals under rutile, but calorimetry has the first two 27 and 7 meV per cation over it (Ranade et al., 2002), so comparisons of TiO2's phases are biased against rutile."], "thickness_at_the_crystal's_density_nm": 1.49, "r²SCAN+rVV10_phase": "Of the 72 bonds that its middle has as cut, it has broken 0, and it has made 0 new. As vectors they lie 0.10 Å from the crystal's. The coordination there is 5.9. So it keeps its phase.", "energies": {"about": "The film's energy over that of its crystal and the gases, for the area of its two faces, so it's their mean. The cell takes up 4 HCl, as free molecules at 0 K.", "surface_energy_J_per_m2": {"r²SCAN+rVV10": 0.353, "r²SCAN": 0.242, "PBEsol": 0.161, "LDA": 0.167, "one-shot HSE06": 0.2, "spread_as_percent_of_the_main_value": 54}, "the_compound's_usual_phase": "rutile (P4₂/mnm)", "the_film's_energy_over_that_phase's_crystal_and_the_gases_meV_per_cation": {"r²SCAN+rVV10": 91.7, "r²SCAN": 62.9, "PBEsol": 41.7, "LDA": 43.5, "one-shot HSE06": 52.0}, "coverage": "4.00 × (HCl taken up) per nm²", "energy_of_the_change_from_the_bare_film_eV": {"for": "each (HCl taken up)", "r²SCAN+rVV10": -1.731, "r²SCAN": -1.554, "PBEsol": -1.51, "LDA": -1.866, "one-shot HSE06": -1.41, "methods_agree_on_the_sign": "yes"}}, "r²SCAN+rVV10_stress": {"about": "The film's stress beyond its crystal's, as the mean of its two faces. It's positive where a face would shrink, and x is along the cell's first axis.", "surface_stress_N_per_m": {"xx": -1.28, "yy": -0.02, "xy": -0.1}}, "levels_eV": {"the_top's_vacuum_over_the_bottom's": {"r²SCAN+rVV10": 0.0, "r²SCAN": 0.0, "PBEsol": 0.0, "LDA": 0.0}, "about_the_edges": "Against the vacuum beside each face. The film's own edges are its last filled and first empty levels, wherever in the film they lie. The crystal's edges are those of the bulk, placed by the mean potential at the middle layers' cations, so they leave out surface states and confinement.", "the_film's_own_edges": {"r²SCAN+rVV10": {"top": {"ionisation_energy": 8.11, "electron_affinity": 5.65}, "bottom": {"ionisation_energy": 8.11, "electron_affinity": 5.65}, "gap": 2.46}, "one-shot HSE06": {"top": {"ionisation_energy": 8.8, "electron_affinity": 4.75}, "bottom": {"ionisation_energy": 8.8, "electron_affinity": 4.74}, "gap": 4.06}}, "the_crystal's_edges": {"r²SCAN+rVV10": {"top": {"ionisation_energy": 8.02, "electron_affinity": 5.82}, "bottom": {"ionisation_energy": 8.02, "electron_affinity": 5.82}, "gap": 2.2}, "one-shot HSE06": {"top": {"ionisation_energy": 8.71, "electron_affinity": 4.9}, "bottom": {"ionisation_energy": 8.71, "electron_affinity": 4.9}, "gap": 3.81}}, "change_in_the_crystal's_ionisation_energy_from_the_bare_film_as_the_faces'_mean": {"r²SCAN+rVV10": 1.13, "one-shot HSE06": 1.13, "methods_agree_on_the_sign": "yes"}}, "r²SCAN+rVV10_structure": {"about": "Coordinations are Hoppe's effective ones, with their weighted bond lengths. An anion's charge is Bader's, with its hydrogens'. A face's anions are those down to 1.2 Å under its outer layer of cations.", "space_group_within_0.05_A": "P-1", "its_cut_leaves_two_like_faces": true, "the_crystal": {"coordination": 6.0, "bond_A": 1.954, "bader_charge_e": 2.37, "anions": ["8 O on 3 cations at 1.95 Å, -1.18 e"]}, "layers_of_cations_from_the_top": {"coordination": [4.7, 5.7, 5.9, 5.9, 5.7, 4.7], "bond_A": [1.934, 1.942, 1.951, 1.951, 1.942, 1.934], "bader_charge_e": [2.29, 2.35, 2.36, 2.36, 2.35, 2.29]}, "spacings_between_them_A": [2.442, 2.526, 2.445, 2.525, 2.442], "their_changes_from_the_crystal's_percent": [-1.6, 1.8, -1.4, 1.8, -1.6], "each_face's_anions_and_any_foreign_ones_inside": {"top": ["2 Cl on 1 cation at 2.30 Å, -0.60 e", "2 O on 2 cations at 1.80 Å, -1.03 e", "4 O on 3 cations at 1.98 Å, -1.19 e", "2 OH on 2 cations at 2.01 Å, -0.64 e"], "bottom": ["2 Cl on 1 cation at 2.30 Å, -0.60 e", "2 O on 2 cations at 1.80 Å, -1.03 e", "4 O on 3 cations at 1.98 Å, -1.19 e", "2 OH on 2 cations at 2.01 Å, -0.64 e"]}, "cell_A": [[9.168, 0.0, 0.0], [0.0, 5.451, 0.0], [0.0, 0.0, 30.9]], "fractional_positions": {"Cl": "0.8903 0.9138 0.7731; 0.3593 0.4126 0.7730; 0.1406 0.9800 0.2270; 0.6096 0.4793 0.2269", "H": "0.7066 0.7894 0.7461; 0.5426 0.2890 0.7459; 0.9574 0.1042 0.2542; 0.7932 0.6038 0.2539", "O": "0.6413 0.7016 0.7259; 0.6080 0.2016 0.7256; 0.0954 0.2360 0.7205; 0.1545 0.7359 0.7204; 0.8987 0.6420 0.6776; 0.3507 0.1406 0.6774; 0.8409 0.1456 0.6771; 0.4089 0.6442 0.6770; 0.1589 0.4367 0.6444; 0.0910 0.9374 0.6444; 0.5993 0.9196 0.6429; 0.6510 0.4202 0.6428; 0.9065 0.3508 0.5969; 0.3433 0.8507 0.5967; 0.8478 0.8453 0.5955; 0.4016 0.3447 0.5955; 0.0965 0.6340 0.5648; 0.6552 0.1304 0.5647; 0.1533 0.1336 0.5646; 0.5942 0.6303 0.5643; 0.8470 0.5584 0.5161; 0.9020 0.0596 0.5161; 0.4034 0.0561 0.5158; 0.3470 0.5572 0.5157; 0.1530 0.8364 0.4842; 0.0966 0.3376 0.4842; 0.5979 0.3339 0.4839; 0.6529 0.8351 0.4839; 0.9058 0.7633 0.4357; 0.3465 0.2601 0.4355; 0.8447 0.2633 0.4353; 0.4034 0.7596 0.4352; 0.0983 0.0489 0.4045; 0.6522 0.5483 0.4045; 0.1566 0.5428 0.4033; 0.5934 0.0428 0.4031; 0.8489 0.9733 0.3573; 0.9006 0.4739 0.3571; 0.4090 0.4561 0.3556; 0.3410 0.9568 0.3556; 0.0910 0.7491 0.3230; 0.6590 0.2478 0.3229; 0.1492 0.2527 0.3226; 0.6012 0.7515 0.3225; 0.3455 0.6576 0.2797; 0.4044 0.1575 0.2796; 0.8920 0.1915 0.2744; 0.8586 0.6916 0.2741", "Ti": "0.0085 0.9572 0.7078; 0.2415 0.4569 0.7076; 0.7406 0.4366 0.6931; 0.5086 0.9352 0.6930; 0.0061 0.6441 0.6248; 0.2463 0.1424 0.6242; 0.7676 0.1278 0.6184; 0.4808 0.6271 0.6178; 0.0058 0.3554 0.5414; 0.2443 0.8544 0.5396; 0.7438 0.8437 0.5395; 0.5044 0.3422 0.5377; 0.9955 0.0524 0.4622; 0.2555 0.5406 0.4605; 0.7562 0.5510 0.4604; 0.4937 0.0394 0.4586; 0.0192 0.7663 0.3822; 0.7323 0.2656 0.3816; 0.2537 0.2513 0.3758; 0.4937 0.7495 0.3752; 0.9913 0.4581 0.3070; 0.7593 0.9566 0.3069; 0.2584 0.9367 0.2925; 0.4915 0.4364 0.2923"}}, "run_times": ["a crystal's r²SCAN+rVV10 relaxation in VASP, with steps from PET-MAD (6 atoms): 218 s on 8 vCPUs (AMD EPYC).", "a search of the faces with the learned potential PET-MAD, 6 runs (36 to 80 atoms): 163 to 403 s each on 16 vCPUs (AMD EPYC, Intel Xeon).", "a film's r²SCAN+rVV10 relaxation in VASP, with steps from PET-MAD, 11 runs (36 to 80 atoms): 621 to 2,367 s each on 16 vCPUs (AMD EPYC, Intel Xeon).", "relaxations with the learned potential PET-MAD, 5 runs (36 to 80 atoms): 23 to 41 s each on 8 vCPUs (AMD EPYC, Intel Xeon).", "a film's single points in VASP, in r²SCAN+rVV10, r²SCAN, PBEsol and the LDA, with Bader's charges by critic2, 2 runs (36 to 80 atoms): 928 to 2,961 s each on 16 vCPUs (AMD EPYC).", "a film's one-shot HSE06 single point in VASP, after one in r²SCAN+rVV10 (80 atoms): 2,537 s on 32 vCPUs (AMD EPYC).", "a crystal's single points in VASP, in r²SCAN+rVV10, r²SCAN, PBEsol and the LDA, with Bader's charges by critic2, 3 runs (6 to 12 atoms): 161 to 269 s each on 8 vCPUs (AMD EPYC).", "a crystal's one-shot HSE06 single point in VASP, after one in r²SCAN+rVV10, 3 runs (6 to 12 atoms): 209 to 368 s each on 8 vCPUs (AMD EPYC).", "a film's one-shot HSE06 single point in VASP, after one in r²SCAN+rVV10 (36 atoms): 725 s on 16 vCPUs (AMD EPYC).", "a film's HSE06 single point in VASP, after one in r²SCAN+rVV10 (36 atoms): 5,758 s on 32 vCPUs (Intel Xeon).", "a crystal's HSE06 single point in VASP, after one in r²SCAN+rVV10 (6 atoms): 2,402 s on 16 vCPUs (AMD EPYC).", "a molecule's r²SCAN+rVV10 relaxation in VASP, and its single points in the other functionals (2 atoms): 239 s on 16 vCPUs (AMD EPYC)."]}